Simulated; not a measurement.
{"formula": "CaLaAg3", "space_group": "Cmcm", "property": "plasma frequency and Fermi velocity", "method": {"name": "r²SCAN", "program": "The DFT code and BoltzTraP2 26.3.1", "known_error": "In our tests on 28 metals, its plasma frequencies missed the measured ones by 13% in the median and were mostly too high, most of all in the magnets Fe and FeSn, at 1.7 and 2.6 times the measured."}, "notes": ["BoltzTraP2 interpolated the bands from 1076 irreducible k-points. The sums over the Fermi surface are at 300 K, without spin–orbit coupling. The plasma frequency is Drude's, unscreened. All electrons are taken to have one mean free path λ, which isn't calculated. Correlations that make electrons heavier are left out."], "structure": {"cell": {"a": 3.865, "b": 28.192, "c": 4.715}, "sites": [["Ca", "4c", 0, 0.207, 0.25], ["La", "4c", 0, 0.9266, 0.25], ["Ag", "4c", 0, 0.3241, 0.25], ["Ag", "4c", 0, 0.5244, 0.25], ["Ag", "4c", 0, 0.6215, 0.25]], "relaxed_in": "r²SCAN", "starting_structure": "a calculated one from the Alexandria database"}, "values": {"plasma_frequency_eV": 3.62, "rms_fermi_velocity_1e5_m_per_s": 4.38, "resistivity_times_mean_free_path_1e-16_ohm_m2": 18.3, "lowest_plasma_frequency_eV": 3.32, "highest_plasma_frequency_eV": 4.13, "resistivity_times_mean_free_path_along_best_axis_1e-16_ohm_m2": 14.3, "resistivity_times_mean_free_path_along_worst_axis_1e-16_ohm_m2": 23.4}, "ground_state": {"method": "r²SCAN", "program": "dft", "energy_above_hull_meV_per_atom": 20, "magnetic_order": "none"}, "notes_on_the_results": {"notes": ["The plasma frequency is 4.13 eV along c, 3.34 along b and 3.32 along a, with a root mean square of 3.62. On their own k-mesh, these sums have 0.67 states per eV and atom at the Fermi level.", "The resistivity times λ is 14.3 × 10⁻¹⁶ Ω m² along c, 19.5 along a and 23.4 along b, with a harmonic mean of 18.3."]}, "run_times": {"this_property": ["r²SCAN single point with band energies, 8 runs (10 atoms, 200 k-points): from 11 s (bands at 81 k-points) to 39 s (bands at 320 k-points) on 16 vCPUs (AMD EPYC), summing to 3.4 min.", "BoltzTraP2, band interpolation and Boltzmann transport, 4 runs (10 atoms, 9 bands): from 4 s (81 irreducible k-points) to 7 s (1,076 irreducible k-points) on 4 vCPUs (AMD EPYC), summing to 22 s.", "Together these used 56 vCPU-minutes."]}}